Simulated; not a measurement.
{"step": "Ni(CH2CHCH2)(Cp)* + O* → Ni(CH2CHCH2)* + cyclo[CH(O)CHCHCHCH]*", "abbreviations": {"Cp": "cyclopentadienyl, C5H5"}, "face": "Ni(111)", "about": "Part of a network of reactions for the thermal atomic layer deposition of Ni on itself. The slab was cut from the crystal at rev-vdW-DF2's lattice (a = 3.497 Å), and is 6.1 Å thick, with its lowest 50% of atoms held. It's a magnet in rev-vdW-DF2, with up to 0.7 μB on an atom, and the learned potentials that proposed its structures take no spin. In rev-vdW-DF2's tests of this slab with Cl, CO and an adatom, a finer k-mesh than the energies' moved an energy of adsorption by up to 0.01 eV (0.8%), a wider cell (where the site was the same) by 0.007 eV (0.4%), and more held layers by 0.01 eV (0.6%), where the percentages are of those energies' mean size. r²SCAN+rVV10 makes the clean slab a stronger magnet than rev-vdW-DF2 does (0.81 μB an atom against 0.65), and can stand apart on it: counted from CH₄ and H₂, it puts a C atom 0.48 eV higher, against at most 0.13 on the pure metals without spin.", "method": "Plane-wave PAW DFT in our DFT code. rev-vdW-DF2 made the structures and vibrations, from starts that learned potentials proposed, and r²SCAN+rVV10, optB88-vdW and RPBE are single points on those structures. optB88-vdW is close kin to rev-vdW-DF2, so their agreement shows little, and RPBE has no dispersion, so it binds large fragments too weakly. A star marks what is adsorbed. Each fragment is alone in its cell on a clean face, where a film that grows is crowded and rough. Energies are electronic, with no zero-point energy unless they say so. The slab is Ni100, with its lowest 50 atoms held, in a cell of 1.32 nm² by 25 Å, with a dipole correction. Its k-mesh is 2×2 shifted for structures and 2×2 shifted for energies, which are extrapolated from a Gaussian smearing of 0.2 eV. Each energy had a search for lower electronic states. rev-vdW-DF2's also tested for a magnet, and the other methods have spin only where it found one. Wavenumbers are with the slab held still, so by the reduced mass the stretch of a bond to one of its atoms is too low, by up to about half where that atom is much the lighter. Reactants and products are each at their lowest found, and apart, from runs that aren't among those timed here. For a metal complex that any cycle doses, a whole silane, H2, O2, O3 and N2O, that is only among the forms in which it lands from the gas. Atoms count as bonded within 1.22 times the sum of their covalent radii plus 0.1 Å, and hollows of different stacking aren't told apart.", "search": "The learned potential PET-MAD began 64 scans, and refined the lowest. Another learned potential climbed from 32 copies of the lowest tops. DFT tried 4 of the lowest paths, and a lower one may exist. Moves between sites and conformers are taken to be faster than the step. One calculator jumped between all these structures, which is the likely cause of any warning on its trajectory's energy.", "known_errors": ["Against 15 barriers of small molecules on Ru, Rh, Ir and NiAl, derived from measurements (three are those of functionals that match molecular beams, one of them RPBE), the mean absolute error was 0.41 eV (46% of the mean size) in rev-vdW-DF2, 0.50 (55%) in r²SCAN+rVV10, 0.35 (39%) in optB88-vdW and 0.16 (18%) in RPBE. On average rev-vdW-DF2 put the 7 from the gas 0.56 eV (77%) too low, the 5 splittings on the surface 0.29 eV (31%) too low and the 3 recombinations 0.28 eV (22%) too high. In rev-vdW-DF2, 29 differences between them of over 0.2 eV (0.87 on average) were 58% off, and 86% had the right sign. So rev-vdW-DF2 missed our pass mark (0.2 eV and 25%, with differences under 50% off and 85% right in sign). RPBE met it. Trends between faces are barely tested. No measured case had a halogen, a precursor or a large ligand, or was on Mo or a silicide.", "In all 26 whole reactions that were checked against tabulated enthalpies (of metal halides, carbonyls and RuO₄), all four methods put the way from the gaseous precursor to the film too far uphill, by a mean 1.6 to 1.9 eV a molecule (47% to 57% of the mean size). Their spread doesn't show this error, and how it's shared among the steps is unknown.", "A random 162 steps were searched again on PET-MAD alone, about three times as hard and from another seed. In rev-vdW-DF2 its top was over 0.1 eV lower (about 14% of a typical barrier) in 24, and that much higher in 11. Only 10 of the lower ones were converged saddles that lead to the products, and those were at most 0.5 eV lower.", "As a test of the program alone, VASP made r²SCAN+rVV10 single points on the same structures for 1099 steps of smaller fragments without spin. Its barriers differed from our DFT code's by a mean 0.004 eV (0.6% of their mean size), and by at most 0.03."], "outcome": "On the lowest proposed path DFT couldn't converge this step's saddle, so the barrier is only an estimate, which may be too high or too low. The top is no stationary point: DFT relaxed it with its reacting coordinates held where PET-MAD's path was highest, and with springs on any other bond within the adsorbate that was about to part. Its distances from the slab were held too, as a first relaxation slid away from that point or was otherwise unsound. ", "reaction_energy_eV": {"rev-vdW-DF2": -0.42, "r²SCAN+rVV10": -0.42, "optB88-vdW": -0.49, "RPBE": -0.23, "range": "0.26 eV, 67% of their mean size (0.07 eV without RPBE)", "signs": "agree"}, "in_rev-vdW-DF2": {"apart": {"Ni(CH2CHCH2)(Cp)*": "C to 1 Ni (×5)", "O*": "O to 3 Ni", "Ni(CH2CHCH2)*": "Ni to 3 Ni", "cyclo[CH(O)CHCHCHCH]*": "O to 2 Ni; C to 1 Ni (×4)"}, "at_the_top": {"bonds_to_the_slab_Å": {"C10–Ni(s)": [2.09], "C12–Ni(s)": [2.02], "C14–Ni(s)": [2.06], "C16–Ni(s)": [2.02], "C18–Ni(s)": [2.04], "O20–Ni(s)": [1.81, 1.82, 1.84]}, "own_bonds_Å": {"Ni1–C2": 2.03, "Ni1–C5": 1.94, "C2–C5": 1.41, "Ni1–C7": 2.01, "C5–C7": 1.42, "Ni1–C10": 2.09, "C10–C12": 1.47, "C12–C14": 1.47, "C14–C16": 1.45, "Ni1–C18": 2.13, "C10–C18": 1.48, "C16–C18": 1.48}, "bader_charge_e": -0.96, "bader_charges_e": {"Ni1": 0.54, "C2": -0.14, "C5": -0.07, "C7": -0.12, "C10": -0.23, "C12": -0.16, "C14": -0.13, "C16": -0.14, "C18": -0.22, "O20": -0.88}, "work_function_eV": {"clean": 5.34, "with_it": 4.06}, "d_band_centre_of_the_bonded_atoms_when_clean_eV": -1.46, "moment_of_the_cell_μB": {"clean": 64.57, "with_it": 62.67}, "largest_move_of_a_slab_atom_Å": 0.15, "wavenumbers_cm-1": "24 42 46 85 89 91 106 127 148 287 320 348 356 384 402 410 422 495 501 507 538 666 697 722 732 741 752 778 821 856 864 892 894 900 912 944 955 988 1003 1011 1188 1195 1207 1231 1246 1299 1314 1376 1452 1476 2994 3017 3026 3042 3064 3072 3074 3096 3109 3117"}}, "notes": ["Ni(CH2CHCH2)(Cp)* is taken as it lands from the gas, with no full bond from its Ni to the slab. A form with one may be much lower, and may be the one in which it lands on another face.", "Whatever has over nine atoms other than H is in a wider cell than the rest. Each energy is taken against its own cell's clean slab."], "doubts": ["Some of these results are doubtful; see the notes after them."], "notes_on_the_results": {"doubts": ["The top changes the cell's moment by -1.9 μB in rev-vdW-DF2, but by +0.1 in r²SCAN+rVV10, so their magnetic states may differ.", "The minimum just before the top, with the reactants side by side, lies 0.14 eV below them apart, so the barrier from there is that much higher."]}, "run_times": ["a search for a fragment's poses with the learned potential PET-MAD (119 atoms): 1,045 s on 16 vCPUs (Intel Xeon).", "a search for a step's saddles with the learned potential PET-MAD (120 atoms): 5,381 s on 16 vCPUs (Intel Xeon).", "rev-vdW-DF2 search for a saddle and its ends in our DFT code, with the learned potential PET-MAD choosing the steps (120 atoms): 17,601 s on 16 vCPUs (Intel Xeon).", "rev-vdW-DF2 relaxation of a slab in our DFT code (100 atoms): 535 s on 16 vCPUs (Intel Xeon).", "rev-vdW-DF2 single point on a slab in our DFT code, with a search for lower electronic states, 3 runs (100 to 120 atoms): 339 to 675 s each on 16 vCPUs (AMD EPYC, Intel Xeon).", "r²SCAN+rVV10 single point on a slab in our DFT code, with a search for lower electronic states, 2 runs (100 to 120 atoms): 732 to 1,421 s each on 16 vCPUs (Intel Xeon).", "optB88-vdW single point on a slab in our DFT code, with a search for lower electronic states, 2 runs (100 to 120 atoms): 526 to 535 s each on 16 vCPUs (Intel Xeon).", "RPBE single point on a slab in our DFT code, with a search for lower electronic states, 2 runs (100 to 120 atoms): 389 to 425 s each on 16 vCPUs (AMD EPYC, Intel Xeon).", "searches for saddles and their ends with a learned potential, and not DFT (120 atoms): 22 s on one shared H100.", "rev-vdW-DF2 relaxation of a held top in our DFT code, with the learned potential PET-MAD choosing the steps (120 atoms): 215 s on 16 vCPUs (AMD EPYC).", "rev-vdW-DF2 force constants of an adsorbate by finite differences in our DFT code, 4 runs (120 atoms): 1,161 to 2,579 s each on 16 vCPUs (AMD EPYC, Intel Xeon)."]}